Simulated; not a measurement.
{"formula": "Li3Mg2NpS6", "space_group": "C2/m", "property": "electric field gradients and quadrupole couplings", "method": {"name": "r²SCAN", "program": "dft", "known_error": "In our tests on 74 crystals, none a known magnet or with a U, 83 quadrupole couplings lay typically 10% from the measured ones, but small ones can be far off, and in four salts with nearly degenerate d orbitals Fe's Mössbauer splittings were mostly 1.6 to 3 times too large."}, "notes": ["The gradients are for atoms at rest. Vzz is the tensor's principal value of largest size. A coupling is the size of eQVzz/h, for the isotope's tabulated quadrupole moment Q (Stone, IAEA, INDC(NDS)-0833, 2021). A site's number counts its element's sites in the structure's order.", "Spin–orbit coupling is left out, which can move the gradients at and beside Np. In our tests it moved some heavy elements' by next to nothing, and Bi's in Bi₂Se₃ by over half.", "The gradients are those of the magnetic state, whose order, uneven filling of the orbitals or slight distortion can give a site a gradient or an asymmetry that the structure's symmetry forbids. Where it makes a site's atoms differ, the largest is given. An NQR line leaves out the hyperfine field of that order, which would split it.", "The remaining notes are on the crystal's structure and ground state.", "A partly filled 5f shell has several states in r²SCAN, and a calculation can end in one that is up to 0.1 eV per atom above the lowest, with another gap and another ranking of the magnetic orders.", "The ground state's moments on neptunium are the spins alone, without the orbital moments that spin–orbit coupling brings. The real moments on neptunium, and their order, may be quite different, or they may vanish.", "r²SCAN puts the filled 5f levels of neptunium too high and the empty ones too low, so the real gap may be much wider than r²SCAN's.", "r²SCAN can choose the wrong magnetic order, or give one to a crystal that really has none."], "caution": "Some of these results are doubtful; see the notes after them.", "values": {"sites": {"Li1": {"Vzz_1e21_V_per_m2": 0.019, "asymmetry": 0.02, "isotope": "7Li", "quadrupole_coupling_size_MHz": 0.019, "highest_NQR_line_MHz": 0.009}, "Li2": {"Vzz_1e21_V_per_m2": -0.011, "asymmetry": 0.31, "isotope": "7Li", "quadrupole_coupling_size_MHz": 0.011, "highest_NQR_line_MHz": 0.006}, "Mg": {"Vzz_1e21_V_per_m2": 0.065, "asymmetry": 0.45, "Vzz_axis": "at 62° to its shortest bond (to S)", "isotope": "25Mg", "quadrupole_coupling_size_MHz": 0.314, "highest_NQR_line_MHz": 0.091}, "Np": {"Vzz_1e21_V_per_m2": null}, "S1": {"Vzz_1e21_V_per_m2": -0.77, "asymmetry": 0.37, "isotope": "33S", "quadrupole_coupling_size_MHz": 1.29, "highest_NQR_line_MHz": 0.661}, "S2": {"Vzz_1e21_V_per_m2": -0.61, "asymmetry": 0.82, "isotope": "33S", "quadrupole_coupling_size_MHz": 1.02, "highest_NQR_line_MHz": 0.564}}}, "structure": {"cell": {"a": 6.436, "b": 11.15, "c": 6.501, "beta": 109.23}, "sites": [["Li", "2a", 0, 0, 0], ["Li", "4g", 0, 0.3352, 0], ["Mg", "4h", 0, 0.167, 0.5], ["Np", "2d", 0, 0.5, 0.5], ["S", "4i", 0.248, 0, 0.7419], ["S", "8j", 0.2471, 0.3337, 0.7439]], "relaxed_in": "r²SCAN", "starting_structure": "a calculated one from the Alexandria database"}, "ground_state": {"method": "r²SCAN", "program": "dft", "energy_above_hull_meV_per_atom": 22, "magnetic_order": "antiferromagnetic"}, "notes_on_the_results": {"notes": ["In 10²¹ V/m², Vzz comes out as +7.92 (asymmetry 0.01) at Np. That isn't given as a value, since the f shell may be partly filled, and this calculation can't be relied on for which of its orbitals are filled.", "Where the asymmetry is near 1, Vzz's sign and axis say little."]}, "run_times": {"this_property": ["r²SCAN single point with electric field gradients (24 atoms, 96 k-points, spin-polarised): 18 s on 16 vCPUs (AMD EPYC)."]}}